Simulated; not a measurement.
{"formula": "Nb3V3Sn2", "space_group": "Pmm2", "property": "Mössbauer parameters", "of": {"nucleus": "119Sn"}, "method": {"name": "r²SCAN", "program": "dft", "known_error": "In our tests its isomer shifts missed 27 measured ones by 0.12 mm/s on average, and its splittings were typically a quarter off, and too large for tin(II)."}, "notes": ["The parameters are for atoms at rest. Velocities are for the γ ray of 23.87 keV. The splitting has the sign of eQVzz, for the excited level's tabulated quadrupole moment Q of −132 mb (Stone, IAEA, INDC(NDS)-0833, 2021). A site's number counts its element's sites in the structure's order.", "The hyperfine field rests on the calculated magnetic order, leaves out its orbital and dipolar parts, and isn't given as a value. At Sb in Pd₂MnSb it was 15% too large (Phys. Rev. C 13, OSTI 7362589).", "The isomer shift is against CaSnO₃ or SnO₂, from the density at the nucleus by a straight line that is fitted to the measured shifts of 27 sites. How well it ranks similar crystals hasn't been tested.", "Spin–orbit coupling is left out, which can move the gradients at and beside Sn. In our tests it moved some heavy elements' by next to nothing, and Bi's in Bi₂Se₃ by over half.", "The gradients are those of the magnetic state, whose order, uneven filling of the orbitals or slight distortion can give a site a gradient or an asymmetry that the structure's symmetry forbids.", "A range runs over a site's atoms, which the magnetic state makes differ.", "The remaining notes are on the crystal's structure and ground state.", "r²SCAN can give a metal moments that are too large, or that the real one lacks, and can choose the wrong order."], "caution": "The crystal's structure or ground state is in some doubt; see the notes after the results.", "values": {"sites": {"Sn1": {"isomer_shift_mm_per_s": 1.41, "quadrupole_splitting_mm_per_s": {"from": -0.39, "to": -0.31}, "Vzz_1e21_V_per_m2": {"from": 3.76, "to": 4.73}, "asymmetry": {"from": 0.06, "to": 0.14}, "Vzz_axis": "along c", "contact_hyperfine_field_T": null}, "Sn2": {"isomer_shift_mm_per_s": 1.41, "quadrupole_splitting_mm_per_s": 0.24, "Vzz_1e21_V_per_m2": -2.68, "asymmetry": 0.73, "Vzz_axis": "along c", "contact_hyperfine_field_T": null}}, "mean_isomer_shift_mm_per_s": 1.41}, "structure": {"cell": {"a": 5.161, "b": 5.106, "c": 5.203}, "sites": [["Nb", "1a", 0, 0, 0], ["Nb", "2h", 0.5, 0.2496, 0.2502], ["V", "1a", 0, 0, 0.5131], ["V", "2f", 0.2378, 0.5, 0.7689], ["Sn", "1b", 0, 0.5, 0.2719], ["Sn", "1c", 0.5, 0, 0.7485]], "relaxed_in": "r²SCAN", "starting_structure": "a calculated one from the Open Quantum Materials Database"}, "ground_state": {"method": "r²SCAN", "program": "dft", "energy_above_hull_meV_per_atom": 66, "magnetic_order": "ferrimagnetic", "kind_of_order_is_decided_in_this_method": false}, "notes_on_the_results": {"notes": ["At Sn1 the calculation gives a contact hyperfine field of size 3.2 to 6.7 T.", "At Sn2 the calculation gives a contact hyperfine field of size 1.1 T.", "By Löwdin's projections, Sn1's valence shell holds 1.25 s and 3.19 p electrons, of which the p orbital along the axis of Vzz holds 1.06 electrons, and the two across it 1.06 each on average; Sn2's valence shell holds 1.25 s and 3.19 p electrons, of which the p orbital along the axis of Vzz holds 1.05 electrons, and the two across it 1.07 each on average. These counts move charge from anions to cations, so they compare only between sites with like neighbours, and to about 0.03 electron. In our tests an imbalance of under 0.2 electron followed the gradient poorly. In a few test crystals an s electron was worth about +3.6 mm/s of shift, and a p electron −0.4.", "The remaining notes are on the crystal's structure and ground state.", "In its magnetic order, a distortion shifts atoms by up to 0.09 Å, which is averaged out in the structure that is given."]}, "run_times": {"this_property": ["r²SCAN single point with electric field gradients, 2 runs (32 atoms, spin-polarised): 6.5 min (120 k-points) and 11 min (192 k-points) on 16 vCPUs (Intel Xeon).", "r²SCAN single point (32 atoms, 192 k-points, spin-polarised): 13 min on 16 vCPUs (Intel Xeon).", "Together these used 8.1 vCPU-hours."]}}